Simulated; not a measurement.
{"formula": "C30H28N4", "space_group": "P-1", "property": "Bader charges", "method": {"name": "r²SCAN+rVV10, with Bader's analysis of the density", "program": "our DFT code", "known_error": "In our tests on over 100 crystals, our DFT code's and VASP's mean charges of an element differed by 0.01 e in the median, and by about 0.3 e at most, in perchlorates, where our DFT code's match a calculation with all the electrons."}, "notes": ["Sites are numbered by element in the order of the structure's list, and are given only where an element's atoms differ by 0.05 e or more.", "A Bader charge is not an oxidation state: in a salt it's usually smaller, and in an alloy it also counts how the atoms share the space.", "Our own script averages the atoms' charges, and gives any maximum of the density on a bond between two like atoms of a non-metal or metalloid to those atoms.", "The remaining notes are on the crystal's structure and ground state.", "In a crystal of molecules, the gap in r²SCAN+rVV10 was typically 35 to 45% narrower than by G₀W₀ in our tests."], "structure": {"cell": {"a": 5.525, "b": 7.031, "c": 15.85, "alpha": 93.71, "beta": 98.22, "gamma": 111.69}, "sites": [["C", "2i", 0.0194, 0.0205, 0.1369], ["C", "2i", 0.0308, 0.545, 0.2293], ["C", "2i", 0.0517, 0.1587, 0.8151], ["C", "2i", 0.0832, 0.7084, 0.181], ["C", "2i", 0.1454, 0.3457, 0.0433], ["C", "2i", 0.1564, 0.4893, 0.7169], ["C", "2i", 0.1699, 0.9339, 0.9172], ["C", "2i", 0.2001, 0.6608, 0.6657], ["C", "2i", 0.2447, 0.1968, 0.7628], ["C", "2i", 0.2845, 0.1491, 0.1419], ["C", "2i", 0.2952, 0.3586, 0.7139], ["C", "2i", 0.2799, 0.7976, 0.4741], ["C", "2i", 0.3164, 0.9743, 0.42], ["C", "2i", 0.3491, 0.3141, 0.0947], ["C", "2i", 0.3935, 0.8799, 0.569], ["H", "2i", 0.0699, 0.7464, 0.6711], ["H", "2i", 0.0697, 0.6994, 0.4671], ["H", "2i", 0.1358, 0.4422, 0.2254], ["H", "2i", 0.1885, 0.4754, 0.0062], ["H", "2i", 0.226, 0.7322, 0.1384], ["H", "2i", 0.2036, 0.0648, 0.4387], ["H", "2i", 0.2397, 0.914, 0.3521], ["H", "2i", 0.279, 0.9667, 0.5916], ["H", "2i", 0.3495, 0.0939, 0.7585], ["H", "2i", 0.3786, 0.0337, 0.9257], ["H", "2i", 0.3795, 0.6988, 0.4528], ["H", "2i", 0.4374, 0.1212, 0.1839], ["H", "2i", 0.4396, 0.385, 0.6718], ["H", "2i", 0.4466, 0.5833, 0.9019], ["N", "2i", 0.1101, 0.7758, 0.9631], ["N", "2i", 0.3737, 0.709, 0.6176]], "relaxed_in": "r²SCAN+rVV10", "starting_structure": "a measured one from the Crystallography Open Database"}, "values": {"mean_charges_e": {"C": 0.13, "H": 0.04, "N": -1.27}, "charges_of_unlike_sites_e": {"C1": -0.02, "C2": -0.05, "C3": -0.02, "C4": -0.04, "C5": 0.53, "C6": -0.02, "C7": 0.56, "C8": 0.73, "C9": -0.04, "C10": -0.04, "C11": -0.03, "C12": 0.01, "C13": 0.02, "C14": -0.03, "C15": 0.39, "H1": 0.04, "H2": 0.01, "H3": 0.07, "H4": 0.08, "H5": 0.07, "H6": 0.0, "H7": 0.01, "H8": -0.02, "H9": 0.04, "H10": 0.07, "H11": 0.01, "H12": 0.05, "H13": 0.08, "H14": 0.08, "N1": -1.3, "N2": -1.25}, "mean_basin_volumes_Å3": {"C": 9.7, "H": 6.8, "N": 16.6}}, "ground_state": {"method": "r²SCAN+rVV10", "program": "our DFT code", "energy_above_hull_meV_per_atom": 174, "magnetic_order": "none"}, "notes_on_the_results": {"notes": ["The basins leave out 2% of the cell, where the density is under 0.001 electrons per bohr³."]}, "run_times": {"this_property": ["Our DFT code, r²SCAN+rVV10 single point with Bader charges (62 atoms, 84 k-points): 54 s on 16 vCPUs (Intel Xeon)."]}}